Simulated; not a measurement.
{"title": "Selective deposition: a molecule's loss from a full layer of SiMe₂(NMe₂)₂ [bis(dimethylamino)dimethylsilane] on amorphous Ta₂O₅ with 4.7 OH per nm², by H₂O [water]", "notation": "A star marks what is bound to the surface. Where an atom or a bond is called the face's, it may be the layer's.", "scope": "Only a few sorts of loss were searched, and “the by-product” is whatever leaves the layer. No other isomer of what leaves was searched.", "series": [{"series": "Selective deposition: a molecule's loss from a layer of SiMe₂(NMe₂)₂ [bis(dimethylamino)dimethylsilane] on each surface, by H₂O [water]", "what_changes": "the surface"}, {"series": "Selective deposition: a molecule's loss from a layer of each inhibitor on amorphous Ta₂O₅ with 4.7 OH per nm², by H₂O [water]", "what_changes": "the inhibitor"}, {"series": "Selective deposition: a molecule's loss from a layer of SiMe₂(NMe₂)₂ [bis(dimethylamino)dimethylsilane] on amorphous Ta₂O₅ with 4.7 OH per nm², by each co-reactant", "what_changes": "the co-reactant"}], "method": {"slab": "The slab was cut from a glass that the learned potential PET-MAD-S 1.6 quenched from the melt, and that r²SCAN+rVV10 relaxed to zero stress. Its lower part is held, and carries three split water molecules. That potential placed the water, and annealed the slab, and r²SCAN+rVV10 then chose among several forms. It carries a layer of SiC₄H₁₂N from SiMe₂(NMe₂)₂, held by Si–O bonds, in place of some of the face's H (SiMe₂(NMe₂)₂ + H* → SiC₄H₁₂N* + C₂H₇N), with 4 in the cell, or 3.1 per nm². Learned potentials proposed that packing, and it's full by our own criterion. For each sort of loss up to three molecules were tried, from the half that the potential finds better held (or the nearest pairs, for a disulfide), and the easiest is given. A weaker one may go sooner, and the last ones later. For this record DFT relaxed all but the 49 held atoms of the slab's 170 (Ta₂₄Si₄C₁₆H₅₆N₄O₆₆), in a periodic cell of 11.13 by 11.42 Å at 92° (1.27 nm²) that is 32.5 Å high.", "dft": "Plane-wave PAW DFT, with a cutoff of 540 eV (around which the plane waves fade out), the Γ point alone, Gaussian smearing of 0.01 eV and a dipole correction. Each gas is one molecule in a box, at the same cutoff. Structures were converged on r²SCAN+rVV10's own forces, to 0.03 eV/Å unless a doubt says otherwise, by our optimiser, in which a learned potential only chooses the next point. Each energy is then a single point with a search for lower electronic states, magnetic ones included. The values in HSE06-D3(BJ), optB88-vdW, rev-vdW-DF2 and ωB97M-V are such single points on r²SCAN+rVV10's structures, and not those methods' own minima or saddles.", "search_for_poses": "The bound state is the lowest unreacted one that the searches for reactions met, so only places near the reacting sites were tried.", "search_for_reactions": "The sorts of reaction were chosen by rule, from the molecule's groups and the face's sites. Each was searched with the potential PET-MAD (PET-MAD-S 1.6, learned from r²SCAN without spin), with D3(BJ) added, from many docked starts at a few sites of each kind, by climbing from half-made bonds and by driving them. DFT followed the likeliest paths of the likeliest sorts, going by their tops and by how firmly their products are held. A product is its own path's unless its outcome says otherwise, and a lower one may lie at another site. A saddle has a negative curvature in DFT, and was followed down on both sides. No barrier was searched for between the gas, the bound state and a path's own start. A lower path, or another reaction altogether, may exist.", "warnings": "The optimiser's points go through the program's interface for dynamics, which can warn of a trajectory's energy whenever the search jumps to an unrelated structure. A real change of electronic state at a given structure shows against its single point, and is then listed as a doubt.", "states": "All of these are r²SCAN+rVV10's, unless a key names another method. An atom's number is its place in the cell, and a bonded neighbour is any atom within about 1.3 times the sum of the covalent radii, which at a saddle can be a mere contact. Energies count from the surface before the step, with any arriving gas far away. An imaginary wavenumber is from DFT's curvature along a direction that the optimiser's model gave, so its size is a lower limit. A slab's gap and edges are those of the whole thin slab at its k-points, surface states and underside included, so they aren't the material's own. Where a molecule has no bound empty level, its LUMO is a state of its box. The dipole is the whole cell's, and is positive where its positive end is on top. Lists of vibrations hold the other atoms still, and so can give a smaller imaginary one. Positions are those of the molecule and the atoms that hold it, with the vacuum along +z."}, "known_errors": ["This method's transition states missed our check against measurements: r²SCAN+rVV10 put 18 of 19, mostly of small molecules on silicon and metals, lower against the gas than experiments do, and was off by 0.38 eV on average (76% of their mean size, or 3.7 decades in a rate at 250 °C), and rev-vdW-DF2 by 0.30 eV (59%). A second check judged r²SCAN+rVV10's mean errors by pass marks that we fixed beforehand. Its measurements are mostly of small molecules, and its desorptions mostly of weakly bound ones, near 200 K. The 55 free-energy barriers to desorption from metals were 22% off, mostly too high, which passes, but is no better than guessing one value for all (rev-vdW-DF2 was 30% off, mostly too low, and misses). Without Au and Ag r²SCAN+rVV10's error is 32%, which would miss. The 31 on bare oxides and graphite were 18% off, which passes (rev-vdW-DF2 was 29% off, and misses). The 20 prefactors of desorption were 1.5 decades off, mostly too high, which only just passes, but is no better than guessing one value for all. The 16 free-energy barriers to a first reaction on metals were 26% off, mostly too low, which misses (rev-vdW-DF2 was 26% off, mostly too low, and misses). The 14 free-energy barriers to a layer's decomposition on metals were 51% off, mostly too high, which misses, and is no better than guessing one value for all (rev-vdW-DF2 was 50% off, and misses). The worst was four times too high, in a perfect layer that left its fragments no free site, and 3 more layers gave no value. The 10 chances that a precursor reacts at a collision were 4.2 decades off, too high in 8, which misses, and is no better than guessing one value for all (rev-vdW-DF2 was 4.0 decades off, too high in 8, and misses). About half of those references are our estimates from the dose that saturates a face, whereas the calculation is for its best site. The 12 chances that H₂ or CH₄ reacts at a collision with a metal were 1.6 decades off, too high in 12, which passes (rev-vdW-DF2 was 1.0 decades off, too high in 10, and passes). The 43 full layers' densities were 27% off, which misses. On metals the outcome was right for 42 of 43 molecules that react on heating, and 18 of 27 that leave whole, which misses. Another 5 of its slowest cases hadn't ended. No rate was checked for a precursor of Mo, Ru or Hf, on a native oxide, or for any precursor on a layer.", "Outside the rates, energies are electronic ones, extrapolated to no smearing, with no zero-point, thermal or entropy terms and no spin–orbit coupling. They hold for this slab and coverage, and the slab's size wasn't varied for this case.", "The layer is one small, perfect patch, and its neighbours' rearranging adds noise to every energy. A molecule beside a gap, a step or an earlier loss may go much sooner. One that has made further bonds to the face or to its neighbours, which this layer leaves out, may go much later.", "These are calculated steps on ideal slabs, and no forecast of whether or where a film grows, even where the methods agree. A rule that we built on such steps called 22 of 50 published cases of selective deposition rightly (44%), where always saying “no selectivity” gets 25.", "The Ta₂O₅ slab isn't in its lowest form. The values here count from the slab as it was prepared, unless they say otherwise."], "doubts": ["This is one patch of 1.3 nm² of one glass, whose sites differ from each other and from other patches'.", "Some of these results are doubtful; see the notes after them."], "binding": {"value": {"quantity": "adsorption energy, which is negative where it binds. With its sign turned it's the barrier to desorption, if none lies in the way of adsorption", "eV": {"r²SCAN+rVV10": -0.76, "HSE06-D3(BJ)": -0.65, "optB88-vdW": -0.65, "rev-vdW-DF2": -0.58, "ωB97M-V": -0.78}, "agreement": "The slab's 5 methods with dispersion agree on the sign, and span 0.20 eV, or 26% of r²SCAN+rVV10's value."}, "held_by": "1 bond between its O and the face's Ta and 2 hydrogen bonds between its H and the face's O", "shortest_distances_Å": {"its O to the face's Ta": 2.35, "its H to the face's O": 2.23}, "states": {"the surface alone": {"bonded_neighbours_Å": {"Ta60": "O50 1.83, O70 1.94, O53 1.96, O69 1.96, O78 1.98"}, "bader_charges_e": {"Ta60": 2.98}, "gap_eV": {"r²SCAN+rVV10": 2.23, "HSE06-D3(BJ)": 3.22}, "band_edges_from_the_vacuum_eV": {"r²SCAN+rVV10": {"highest_filled": -4.62, "lowest_empty": -2.4}, "HSE06-D3(BJ)": {"highest_filled": -5.26, "lowest_empty": -2.04}}, "dipole_e_Å": 0.68}, "the free molecule": {"bonded_neighbours_Å": {"O171": "H172 0.96, H173 0.96", "H172": "O171 0.96"}, "bader_charges_e": {"O171": -1.13, "H172": 0.57}, "homo_lumo_gap_eV": {"r²SCAN+rVV10": 7.22, "HSE06-D3(BJ)": 7.97}}, "the bound molecule": {"bonded_neighbours_Å": {"Ta60": "O50 1.85, O69 1.94, O70 1.95, O53 1.99, O78 1.99, O171 2.35", "O171": "H173 0.97, H172 0.97, Ta60 2.35", "H172": "O171 0.97"}, "bader_charges_e": {"Ta60": 3.02, "O171": -1.2, "H172": 0.62, "sum over the atoms from the gas": 0.04}, "gap_eV": {"r²SCAN+rVV10": 2.39, "HSE06-D3(BJ)": 3.39}, "dipole_e_Å": 0.64}}, "vibrations": {"method": "r²SCAN+rVV10, harmonic, with imaginary wavenumbers written as negative", "moving_atoms": "H2O", "zero_point_energy_less_the_reactants_eV": 0.11, "wavenumbers_per_cm": [3764, 3688, 1610, 606, 570, 303, 251, 199, 151]}, "positions_Å": "O50 3.73 11.16 12.58; O53 1.12 12.29 13.70; Ta60 2.97 11.75 14.17; O69 4.47 12.18 15.32; O70 2.92 9.99 15.01; O78 3.03 13.71 13.81; O171 1.83 12.12 16.19; H172 1.76 11.22 16.54; H173 0.93 12.36 15.92"}, "reactions": [{"sort": "the group's replacement by the co-reactant", "equation": "C₄H₁₂NOSi* + H₂O → C₄H₁₃NOSi + OH*", "reacting_bonds": {"where_the_path's_search_began": "at a Ta atom bonded to six O, for the first molecule that was tried", "bonds_to_form": ["H172–O79", "O171–Ta77"], "bonds_to_break": ["O171–H172"], "bonds_free_to_break_or_stay": ["O79–Ta62", "O79–Ta77"]}, "outcome": "Two saddles were found on the path. The path's end lies 0.45 eV above saddle 2. DFT relaxed another start at this site to a minimum with the by-product still adsorbed, and that gives the products on the surface. This path wasn't joined to it. The by-product was then taken away and the rest relaxed by DFT, with no saddle for its leaving searched for.", "doubts": ["Some of these results are doubtful; see the notes after them."], "values": [{"quantity": "barrier, from the bound molecule to the highest saddle", "eV": {"r²SCAN+rVV10": 0.79, "HSE06-D3(BJ)": 0.76, "optB88-vdW": 0.67, "rev-vdW-DF2": 0.65, "ωB97M-V": 0.91}, "agreement": "The slab's 5 methods with dispersion span 0.26 eV, or 33% of r²SCAN+rVV10's value."}, {"quantity": "energy of the highest saddle, from the reactants apart", "eV": {"r²SCAN+rVV10": 0.03, "HSE06-D3(BJ)": 0.11, "optB88-vdW": 0.02, "rev-vdW-DF2": 0.08, "ωB97M-V": 0.13}, "agreement": "The slab's 5 methods with dispersion agree on the sign, and span 0.11 eV."}, {"quantity": "reaction energy with all the products on the surface, from the reactants apart", "eV": {"r²SCAN+rVV10": -0.09, "HSE06-D3(BJ)": 0.1, "optB88-vdW": 0.01, "rev-vdW-DF2": 0.0, "ωB97M-V": -0.01}, "agreement": "The slab's 5 methods with dispersion disagree on the sign, and span 0.19 eV, about a value near zero."}, {"quantity": "reaction energy with the by-product in the gas, from the reactants apart", "eV": {"r²SCAN+rVV10": 1.11, "HSE06-D3(BJ)": 1.33, "optB88-vdW": 1.46, "rev-vdW-DF2": 1.02, "ωB97M-V": 1.36}, "agreement": "The slab's 5 methods with dispersion agree on the sign, and span 0.44 eV, or 40% of r²SCAN+rVV10's value."}, {"quantity": "desorption energy of the by-product, which includes the surface's relaxation afterwards, with no barrier searched for", "eV": {"r²SCAN+rVV10": 1.2, "HSE06-D3(BJ)": 1.22, "optB88-vdW": 1.44, "rev-vdW-DF2": 1.01, "ωB97M-V": 1.38}, "agreement": "The slab's 5 methods with dispersion agree on the sign, and span 0.43 eV, or 36% of r²SCAN+rVV10's value."}], "notes": ["Where two minima follow each other on the path, the saddle between them wasn't located. They can differ in conformation or in bonding."], "states": [{"state": "the path's start", "is": "a minimum", "energy_eV": -0.39, "lengths_Å": {"H172–O79": 3.0, "O171–Ta77": 4.11, "O171–H172": 0.98, "O79–Ta62": 2.11, "O79–Ta77": 2.27}}, {"state": "saddle 1", "is": "a saddle", "energy_eV": 0.01, "lengths_Å": {"H172–O79": 1.93, "O171–Ta77": 3.17, "O171–H172": 0.97, "O79–Ta62": 1.96, "O79–Ta77": 3.25}, "angles_deg": {"O171–H172–O79": 151, "Ta62–O79–H172": 114, "Ta77–O79–H172": 71, "H172–O171–Ta77": 83, "O79–Ta77–O171": 52}, "imaginary_wavenumber_per_cm": 53, "bonded_neighbours_Å": {"Ta62": "O67 1.85, O52 1.87, O71 1.92, O79 1.96, O47 2.04", "Ta77": "O69 1.82, O94 1.89, O84 1.92, O68 1.98, O67 2.01", "O79": "Si135 1.67, Ta62 1.96", "O171": "H173 0.97, H172 0.97", "H172": "O171 0.97"}, "bader_charges_e": {"Ta62": 3.0, "Ta77": 3.02, "O79": -1.48, "O171": -1.2, "H172": 0.59}, "gap_eV": {"r²SCAN+rVV10": 2.28, "HSE06-D3(BJ)": 3.27}, "dipole_e_Å": 0.61}, {"state": "intermediate 1", "is": "a minimum", "energy_eV": -0.47, "lengths_Å": {"H172–O79": 1.47, "O171–Ta77": 2.23, "O171–H172": 1.03, "O79–Ta62": 2.02, "O79–Ta77": 3.64}}, {"state": "intermediate 2", "is": "a minimum", "energy_eV": -0.52, "lengths_Å": {"H172–O79": 1.45, "O171–Ta77": 2.23, "O171–H172": 1.03, "O79–Ta62": 2.02, "O79–Ta77": 3.61}}, {"state": "saddle 2", "is": "a saddle", "energy_eV": 0.03, "lengths_Å": {"H172–O79": 0.99, "O171–Ta77": 2.01, "O171–H172": 1.66, "O79–Ta62": 3.25, "O79–Ta77": 3.71}, "angles_deg": {"O171–H172–O79": 171, "Ta62–O79–H172": 82, "Ta77–O79–H172": 33, "H172–O171–Ta77": 106, "O79–Ta77–O171": 43}, "imaginary_wavenumber_per_cm": 52, "bonded_neighbours_Å": {"Ta62": "O67 1.80, O52 1.85, O71 1.87, O47 1.88", "Ta77": "O94 1.90, O84 1.93, O69 1.94, O171 2.01, O68 2.01, O67 2.10", "O79": "H172 0.99, Si135 1.65", "O171": "H173 0.96, Ta77 2.01", "H172": "O79 0.99"}, "bader_charges_e": {"Ta62": 2.92, "Ta77": 3.11, "O79": -1.5, "O171": -1.24, "H172": 0.64}, "gap_eV": {"r²SCAN+rVV10": 2.27, "HSE06-D3(BJ)": 3.26}, "dipole_e_Å": 0.62}, {"state": "intermediate 3", "is": "a minimum", "energy_eV": -0.07, "lengths_Å": {"H172–O79": 0.98, "O171–Ta77": 2.0, "O171–H172": 1.81, "O79–Ta62": 4.37, "O79–Ta77": 4.0}}, {"state": "the path's end", "is": "a minimum", "energy_eV": 0.49, "lengths_Å": {"H172–O79": 0.98, "O171–Ta77": 1.98, "O171–H172": 1.78, "O79–Ta62": 6.27, "O79–Ta77": 4.12}, "bonded_neighbours_Å": {"Ta62": "O67 1.80, O52 1.85, O71 1.88, O47 1.89, O51 2.58", "Ta77": "O94 1.88, O84 1.92, O69 1.98, O171 1.98, O68 2.02, O67 2.08", "O79": "H172 0.98, Si135 1.65", "O171": "H173 0.96, Ta77 1.98", "H172": "O79 0.98"}, "bader_charges_e": {"Ta62": 2.91, "Ta77": 3.12, "O79": -1.5, "O171": -1.22, "H172": 0.64}, "gap_eV": {"r²SCAN+rVV10": 2.24, "HSE06-D3(BJ)": 3.24}, "dipole_e_Å": 0.46, "other_bonds_since_the_reactants": "O51–Ta62 formed"}, {"state": "the leaving gas", "is": "a molecule of SiC₄H₁₃NO", "lengths_Å": {"H172–O79": 0.96}, "bonded_neighbours_Å": {"O79": "H172 0.96, Si135 1.65", "H172": "O79 0.96"}, "bader_charges_e": {"O79": -1.43, "H172": 0.58}, "homo_lumo_gap_eV": {"r²SCAN+rVV10": 4.87, "HSE06-D3(BJ)": 5.25}}, {"state": "the products together on the surface", "bonded_neighbours_Å": {"Ta62": "O67 1.84, O47 1.88, O52 1.93, O71 1.95, O171 2.12, O51 2.40", "Ta77": "O69 1.86, O84 1.91, O94 1.92, O67 1.98, O68 2.02, O79 2.36", "O79": "H172 0.97, Si135 1.69, Ta77 2.36", "O171": "H173 0.97, Ta62 2.12, Ta74 2.18", "H172": "O79 0.97"}, "bader_charges_e": {"Ta62": 2.97, "Ta77": 3.06, "O79": -1.44, "O171": -1.23, "H172": 0.62}, "gap_eV": {"r²SCAN+rVV10": 3.01, "HSE06-D3(BJ)": 4.03}, "dipole_e_Å": 0.92}, {"state": "the product without its by-product", "bonded_neighbours_Å": {"Ta62": "O67 1.87, O47 1.89, O52 1.93, O71 1.95, O171 2.09, O51 2.36", "Ta77": "O69 1.86, O94 1.88, O84 1.90, O67 1.93, O68 2.00", "O171": "H173 0.97, Ta62 2.09, Ta74 2.20"}, "bader_charges_e": {"Ta62": 2.99, "Ta77": 3.01, "O171": -1.22}, "gap_eV": {"r²SCAN+rVV10": 2.84, "HSE06-D3(BJ)": 3.84}, "dipole_e_Å": 0.82}], "vibrations_at_its_top": {"method": "r²SCAN+rVV10, harmonic, with imaginary wavenumbers written as negative", "moving_atoms": "C4H14NO2Si", "zero_point_energy_less_the_reactants_eV": 0.07, "wavenumbers_per_cm": [3812, 3261, 3137, 3129, 3102, 3101, 3088, 3076, 3030, 3000, 2994, 2986, 2953, 2925, 1511, 1491, 1479, 1467, 1463, 1457, 1444, 1444, 1436, 1424, 1295, 1272, 1243, 1183, 1163, 1123, 1115, 1083, 998, 899, 844, 840, 793, 787, 750, 692, 682, 656, 599, 514, 394, 382, 372, 364, 311, 304, 280, 262, 243, 230, 221, 214, 202, 190, 145, 127, 102, 85, 75, 68, 51, -32]}, "positions_Å": {"saddle 2": "O47 7.65 9.47 12.43; O52 9.76 11.12 13.68; Ta62 8.31 10.05 14.09; O67 7.03 11.09 14.82; O68 6.81 13.30 16.39; O69 4.40 12.14 15.36; O71 8.73 8.51 15.07; Ta77 5.84 11.54 16.50; O79 9.55 11.79 16.54; O84 5.25 9.73 16.21; O94 4.90 11.93 18.10; Si135 10.96 11.36 17.27; C136 11.49 9.71 16.61; H137 10.73 8.96 16.83; H138 11.58 9.77 15.52; H139 12.44 9.36 16.98; C140 12.17 12.74 16.88; H141 13.21 12.40 16.91; H142 12.09 13.56 17.59; H143 11.93 13.12 15.88; C144 10.41 12.43 19.74; N145 10.80 11.25 19.00; C146 10.25 10.05 19.61; H147 10.74 12.36 20.79; H148 10.87 13.32 19.31; H149 9.32 12.58 19.75; H150 10.64 9.93 20.63; H151 10.52 9.17 19.04; H152 9.15 10.09 19.68; O171 7.35 10.77 17.58; H172 8.74 11.46 17.01; H173 7.46 9.81 17.61", "the product without its by-product": "O47 7.38 9.46 12.51; O51 9.50 8.11 12.70; O52 9.63 11.01 13.62; Ta62 8.37 9.63 14.11; O67 7.38 10.76 15.22; O68 6.74 13.26 16.06; O69 4.35 12.15 15.40; O71 7.82 7.91 14.83; Ta74 9.49 6.88 14.16; Ta77 5.88 11.46 16.22; O84 5.15 9.71 16.16; O94 5.85 11.58 18.10; O171 10.00 8.79 15.11; H173 10.87 9.14 14.87"}, "notes_on_the_results": {"doubts": ["Another proposed path, which might be lower, came to nothing in DFT. The path has a hump, at which no saddle was found."]}}, {"sort": "the group's removal with the co-reactant", "equation": "C₄H₁₂NSi* + H₂O → C₄H₁₃NOSi + H*", "reacting_bonds": {"where_the_path's_search_began": "with its hydrogen going to an O atom bonded to one Si and two Ta, for the first molecule that was tried", "bonds_to_form": ["Si135–O171", "H172–O79"], "bonds_to_break": ["O171–H172", "Si135–O79"]}, "outcome": "One saddle was found on the path.", "doubts": ["Some of these results are doubtful; see the notes after them."], "values": [{"quantity": "barrier, from the bound molecule to the highest saddle", "eV": {"r²SCAN+rVV10": 1.63, "HSE06-D3(BJ)": 1.68, "optB88-vdW": 1.62, "rev-vdW-DF2": 1.52, "ωB97M-V": 1.76}, "agreement": "The slab's 5 methods with dispersion span 0.24 eV, or 15% of r²SCAN+rVV10's value."}, {"quantity": "energy of the highest saddle, from the reactants apart", "eV": {"r²SCAN+rVV10": 0.87, "HSE06-D3(BJ)": 1.03, "optB88-vdW": 0.97, "rev-vdW-DF2": 0.94, "ωB97M-V": 0.99}, "agreement": "The slab's 5 methods with dispersion agree on the sign, and span 0.16 eV, or 18% of r²SCAN+rVV10's value."}, {"quantity": "reaction energy with all the products on the surface, from the reactants apart", "eV": {"r²SCAN+rVV10": -0.44, "HSE06-D3(BJ)": -0.37, "optB88-vdW": -0.42, "rev-vdW-DF2": -0.41, "ωB97M-V": -0.3}, "agreement": "The slab's 5 methods with dispersion agree on the sign, and span 0.14 eV, or 32% of r²SCAN+rVV10's value."}, {"quantity": "reaction energy with the by-product in the gas, from the reactants apart", "eV": {"r²SCAN+rVV10": 0.56, "HSE06-D3(BJ)": 0.76, "optB88-vdW": 0.84, "rev-vdW-DF2": 0.46, "ωB97M-V": 0.79}, "agreement": "The slab's 5 methods with dispersion agree on the sign, and span 0.38 eV, or 68% of r²SCAN+rVV10's value."}, {"quantity": "desorption energy of the by-product, which includes the surface's relaxation afterwards, with no barrier searched for", "eV": {"r²SCAN+rVV10": 1.0, "HSE06-D3(BJ)": 1.12, "optB88-vdW": 1.26, "rev-vdW-DF2": 0.87, "ωB97M-V": 1.09}, "agreement": "The slab's 5 methods with dispersion agree on the sign, and span 0.39 eV, or 39% of r²SCAN+rVV10's value."}], "states": [{"state": "the saddle", "is": "a saddle", "energy_eV": 0.87, "lengths_Å": {"Si135–O171": 1.83, "H172–O79": 1.87, "O171–H172": 0.98, "Si135–O79": 2.21}, "angles_deg": {"H172–O171–Si135": 109, "O79–Si135–O171": 71, "O171–H172–O79": 108, "Si135–O79–H172": 70}, "imaginary_wavenumber_per_cm": 96, "bonded_neighbours_Å": {"O79": "Ta62 1.98, Ta77 2.11, Si135 2.21", "Si135": "N145 1.78, O171 1.83, O79 2.21, C140 1.86, C136 1.86", "O171": "H173 0.98, H172 0.98, Si135 1.83", "H172": "O171 0.98"}, "bader_charges_e": {"O79": -1.32, "Si135": 3.06, "O171": -1.35, "H172": 0.67}, "gap_eV": {"r²SCAN+rVV10": 2.56, "HSE06-D3(BJ)": 3.56}, "dipole_e_Å": 0.88}, {"state": "the path's end", "is": "a minimum", "energy_eV": -0.44, "lengths_Å": {"Si135–O171": 1.67, "H172–O79": 0.99, "O171–H172": 1.59, "Si135–O79": 3.42}, "bonded_neighbours_Å": {"O79": "H172 0.99, Ta62 2.04, Ta77 2.13", "Si135": "O171 1.67, N145 1.72, C140 1.86, C136 1.86", "O171": "H173 0.96, Si135 1.67", "H172": "O79 0.99"}, "bader_charges_e": {"O79": -1.3, "Si135": 3.11, "O171": -1.43, "H172": 0.66}, "gap_eV": {"r²SCAN+rVV10": 2.55, "HSE06-D3(BJ)": 3.55}, "dipole_e_Å": 0.75}, {"state": "the surface after the step", "is": "a minimum", "lengths_Å": {"H172–O79": 0.96}, "bonded_neighbours_Å": {"O79": "H172 0.96, Ta62 2.09, Ta77 2.19", "H172": "O79 0.96"}, "bader_charges_e": {"O79": -1.25, "H172": 0.6}, "gap_eV": {"r²SCAN+rVV10": 2.56, "HSE06-D3(BJ)": 3.57}, "band_edges_from_the_vacuum_eV": {"r²SCAN+rVV10": {"highest_filled": -4.9, "lowest_empty": -2.35}, "HSE06-D3(BJ)": {"highest_filled": -5.57, "lowest_empty": -2.0}}, "dipole_e_Å": 0.71}], "notes_on_the_results": {"doubts": ["The path's start lies 0.45 eV above the adsorbed complex. No path up to it was converged, so a higher saddle may lie there."]}}], "rates": {"about": "Rates are by transition-state theory, from each named method's energies on r²SCAN+rVV10's structures, with a value for each temperature. The spread is the range of the methods' logarithms. rev-vdW-DF2 and optB88-vdW are close kin, so their agreement shows little. Gases are ideal, with their translation, rigid rotation, symmetry number and spin. Calculated vibrations are r²SCAN+rVV10's harmonic ones, of the whole molecule and of the surface's light atoms that it engages. A small imaginary one counts as real, and any under 50 cm⁻¹ is raised to that. Estimated vibrations come from a rule of ours, which turns a gas's rigid motions into soft vibrations and is fitted to calculated ones, so their prefactors are only typical ones. On 919 calculated states, most of them outside that fit, it misses the free energy's thermal part by 12% on average (about 13-fold in a rate at 280 °C), and by far more with bulky ligands, so it's shifted to match a like calculated state where there is one. Every site is taken to cover 0.2 nm², to match the calculated one, to ignore its neighbours and to trap each molecule that strikes it while it's empty. Desorption follows from that by detailed balance. “At once” marks a constant over kT/h, about 10¹³ s⁻¹, where this theory fails and no spread is given. A reaction's rate is how fast an unreacted site is converted for good, if that were its only reaction. A layer's group that leaves as a molecule counts as lost only once it's in the gas. The rate includes the wait for a molecule, so it can't exceed the collisions, and methods that all reach that limit may still differ on the barrier. Tunnelling, other conformers and a weakly bound molecule's free gliding are left out, so the spread isn't the whole error. These are single steps on an ideal face, and not rates of growth.", "celsius": [150, 250, 350, 450], "gas_pressure_Pa": 10, "log10_collisions_with_a_site_per_second": [4.8, 4.7, 4.7, 4.7], "the_whole_molecule": {"vibrations": "calculated", "entropy_of_adsorption_J_per_mol_K_at_250_C_and_1_bar": -146, "desorption": {"log10_prefactor_per_second_at_250_C": 16.2, "arrhenius_activation_energy_eV_at_250_C": {"r²SCAN+rVV10": 0.64, "rev-vdW-DF2": 0.46, "optB88-vdW": 0.53, "HSE06-D3(BJ)": 0.53, "ωB97M-V": 0.66}, "log10_rate_constant_per_second": {"r²SCAN+rVV10": [8.5, 10.0, 11.0, 11.6], "rev-vdW-DF2": [10.7, 11.8, 12.4, 12.9], "optB88-vdW": [9.8, 11.1, 11.9, 12.4], "HSE06-D3(BJ)": [9.8, 11.1, 11.9, 12.4], "ωB97M-V": [8.3, 9.8, 10.8, 11.5], "spread": [2.4, 2.0, 1.6, 1.4]}}, "log10_share_of_sites_taken_if_it_did_not_react": {"r²SCAN+rVV10": [-3.7, -5.2, -6.3, -7.0], "rev-vdW-DF2": [-5.9, -7.0, -7.7, -8.3], "optB88-vdW": [-5.0, -6.3, -7.2, -7.8], "HSE06-D3(BJ)": [-5.0, -6.3, -7.2, -7.8], "ωB97M-V": [-3.5, -5.1, -6.1, -6.9], "spread": [2.4, 1.9, 1.6, 1.4]}}, "reactions": [{"equation": "C₄H₁₂NOSi* + H₂O → C₄H₁₃NOSi + OH*", "vibrations": "calculated", "over_its_transition_state_from_the_bound_molecule": {"log10_prefactor_per_second_at_250_C": 12.8, "arrhenius_activation_energy_eV_at_250_C": {"r²SCAN+rVV10": 0.76, "rev-vdW-DF2": 0.62, "optB88-vdW": 0.64, "HSE06-D3(BJ)": 0.72, "ωB97M-V": 0.87}, "log10_rate_constant_per_second": {"r²SCAN+rVV10": [3.7, 5.5, 6.6, 7.5], "rev-vdW-DF2": [5.4, 6.8, 7.8, 8.5], "optB88-vdW": [5.2, 6.6, 7.6, 8.3], "HSE06-D3(BJ)": [4.2, 5.8, 6.9, 7.8], "ωB97M-V": [2.4, 4.3, 5.7, 6.7], "spread": [3.0, 2.5, 2.1, 1.8]}}, "log10_reverse_rate_constant_per_second": {"r²SCAN+rVV10": [11.5, 11.7, 11.8, 11.9], "rev-vdW-DF2": [12.1, 12.2, 12.2, 12.3], "optB88-vdW": [12.8, 12.7, 12.7, 12.7], "HSE06-D3(BJ)": [12.9, 12.8, 12.8, 12.8], "ωB97M-V": [11.2, 11.5, 11.6, 11.8], "spread": [1.7, 1.3, 1.2, 1.0]}, "desorption_of_its_by_product": {"log10_prefactor_per_second_at_250_C": 18.7, "arrhenius_activation_energy_eV_at_250_C": {"r²SCAN+rVV10": 1.08, "rev-vdW-DF2": 0.89, "optB88-vdW": 1.32, "HSE06-D3(BJ)": 1.1, "ωB97M-V": 1.26}, "log10_rate_constant_per_second": {"r²SCAN+rVV10": [5.8, 8.3, 10.0, 11.1], "rev-vdW-DF2": [8.0, 10.1, 11.4, 12.4], "optB88-vdW": [2.9, 5.9, 7.9, 9.4], "HSE06-D3(BJ)": [5.5, 8.1, 9.7, 10.9], "ωB97M-V": [3.7, 6.6, 8.5, 9.9], "spread": [5.1, 4.2, 3.5, 3.0]}}, "log10_chance_that_a_colliding_molecule_reacts_before_it_leaves": {"r²SCAN+rVV10": [-10.4, -7.9, -6.2, -5.0], "rev-vdW-DF2": [-9.3, -7.0, -5.5, -4.7], "optB88-vdW": [-14.6, -11.2, -9.0, -7.4], "HSE06-D3(BJ)": [-13.0, -10.0, -8.0, -6.5], "ωB97M-V": [-13.5, -10.4, -8.3, -6.8], "spread": [5.3, 4.2, 3.5, 2.7]}, "log10_rate_per_site_per_second_if_it_were_the_only_reaction": {"r²SCAN+rVV10": [-5.6, -3.1, -1.5, -0.4], "rev-vdW-DF2": [-4.5, -2.3, -0.8, 0.0], "optB88-vdW": [-9.8, -6.5, -4.3, -2.7], "HSE06-D3(BJ)": [-8.2, -5.3, -3.3, -1.8], "ωB97M-V": [-8.7, -5.6, -3.6, -2.1], "spread": [5.3, 4.2, 3.5, 2.7]}}, {"equation": "C₄H₁₂NSi* + H₂O → C₄H₁₃NOSi + H*", "vibrations": "calculated and estimated", "over_its_transition_state_from_the_bound_molecule": {"log10_prefactor_per_second_at_250_C": 11.7, "log10_rate_constant_per_second": {"r²SCAN+rVV10": [-7.5, -3.9, -1.4, 0.4], "rev-vdW-DF2": [-6.2, -2.8, -0.5, 1.2], "optB88-vdW": [-7.3, -3.7, -1.2, 0.5], "HSE06-D3(BJ)": [-8.1, -4.4, -1.8, 0.1], "ωB97M-V": [-9.1, -5.1, -2.4, -0.5], "spread": [2.9, 2.3, 1.9, 1.7]}}, "log10_rate_per_site_per_second_if_it_were_the_only_reaction": {"r²SCAN+rVV10": [-11.2, -9.1, -7.6, -6.5], "rev-vdW-DF2": [-12.1, -9.8, -8.2, -7.1], "optB88-vdW": [-12.4, -10.0, -8.4, -7.2], "HSE06-D3(BJ)": [-13.2, -10.7, -8.9, -7.7], "ωB97M-V": [-12.6, -10.2, -8.6, -7.4], "spread": [2.0, 1.6, 1.3, 1.2]}}]}, "notes_on_the_results": {"doubts": ["The layer is crowded, in that its weakest molecule gains 0.8 eV less than a lone one in r²SCAN+rVV10. Any one molecule's loss can relieve that, so a fast loss may only thin the layer."]}, "run_times": ["r²SCAN+rVV10 relaxation, with the learned potential PET-MAD choosing the steps, 12 runs (153 to 173 atoms): 97 to 699 s each on 16 vCPUs (AMD EPYC, Intel Xeon).", "r²SCAN+rVV10 single point, with a search for lower electronic states, 22 runs (153 to 173 atoms): 110 to 475 s each on 16 vCPUs (AMD EPYC, Intel Xeon).", "r²SCAN+rVV10 relaxation of a molecule in the DFT code, with the learned potential PET-MAD choosing the steps, 3 runs (3 to 20 atoms): 14 to 72 s each on 8 vCPUs (AMD EPYC).", "r²SCAN+rVV10 single point of a molecule in the DFT code, with a search for lower electronic states, 3 runs (3 to 20 atoms): 15 to 124 s each on 8 vCPUs (AMD EPYC).", "search for the step's paths with the learned potential PET-MAD and D3(BJ), 2 runs (173 atoms): 6,071 to 7,290 s each on 32 vCPUs (Intel Xeon).", "r²SCAN+rVV10 search for saddles and their ends in the DFT code, with the learned potential PET-MAD choosing the steps, 2 runs (173 atoms): 1,830 to 8,386 s each on 16 vCPUs (AMD EPYC, Intel Xeon).", "anneals by molecular dynamics, and relaxations with a learned potential, and not DFT, 2 runs (153 atoms): 21 to 59 s each on one shared H100.", "rev-vdW-DF2 single point of a molecule in the DFT code, with a search for lower electronic states, 3 runs (3 to 20 atoms): 9 to 40 s each on 8 vCPUs (AMD EPYC).", "optB88-vdW single point of a molecule in the DFT code, with a search for lower electronic states, 3 runs (3 to 20 atoms): 16 to 38 s each on 8 vCPUs (AMD EPYC).", "HSE06-D3(BJ) single point of a molecule in the DFT code, with a search for lower electronic states, 2 runs (3 to 20 atoms): 10 to 54 s each on 8 vCPUs (AMD EPYC).", "ωB97M-V single point of a molecule in the DFT code, with a search for lower electronic states, 2 runs (3 to 20 atoms): 44 to 119 s each on 8 vCPUs (AMD EPYC).", "rev-vdW-DF2 single point, with a search for lower electronic states, 3 runs (153 to 173 atoms): 57 to 119 s each on 16 vCPUs (AMD EPYC, Intel Xeon).", "optB88-vdW single point, with a search for lower electronic states, 3 runs (153 to 173 atoms): 70 to 98 s each on 16 vCPUs (AMD EPYC, Intel Xeon).", "HSE06-D3(BJ) single point, with a search for lower electronic states (170 atoms): 27 s on one H200.", "ωB97M-V single point, with a search for lower electronic states (170 atoms): 48 s on one H200.", "rev-vdW-DF2 single points on 5 structures in the DFT code, with a search for lower electronic states (173 atoms): 631 s on 16 vCPUs (Intel Xeon).", "optB88-vdW single points on 5 structures in the DFT code, with a search for lower electronic states (173 atoms): 870 s on 16 vCPUs (Intel Xeon).", "HSE06-D3(BJ) single points on 5 structures in the DFT code, with a search for lower electronic states (173 atoms): 6,184 s on 16 vCPUs (Intel Xeon).", "ωB97M-V single points on 5 structures in the DFT code, with a search for lower electronic states (173 atoms): 15,806 s on 16 vCPUs (Intel Xeon).", "HSE06-D3(BJ) single point of a molecule in the DFT code, with a search for lower electronic states (20 atoms): 33 s on 16 vCPUs (AMD EPYC).", "ωB97M-V single point of a molecule in the DFT code, with a search for lower electronic states (20 atoms): 58 s on 16 vCPUs (AMD EPYC).", "rev-vdW-DF2 single points on 4 structures in the DFT code, with a search for lower electronic states (173 atoms): 616 s on 16 vCPUs (Intel Xeon).", "optB88-vdW single points on 4 structures in the DFT code, with a search for lower electronic states (173 atoms): 496 s on 16 vCPUs (Intel Xeon).", "HSE06-D3(BJ) single points on 4 structures in the DFT code, with a search for lower electronic states (173 atoms): 7,323 s on 16 vCPUs (Intel Xeon).", "ωB97M-V single points on 4 structures in the DFT code, with a search for lower electronic states (173 atoms): 9,550 s on 16 vCPUs (Intel Xeon).", "r²SCAN+rVV10 force constants by finite differences in the DFT code, 13 runs (153 to 173 atoms): 159 to 2,376 s each on 16 vCPUs (AMD EPYC, Intel Xeon).", "r²SCAN+rVV10 force constants by finite differences in the DFT code, 2 runs (3 to 20 atoms): 57 to 3,276 s each on 8 vCPUs (AMD EPYC, Intel Xeon).", "HSE06-D3(BJ) single point, with a search for lower electronic states, 2 runs (153 to 173 atoms): 816 to 1,236 s each on 16 vCPUs (AMD EPYC).", "ωB97M-V single point, with a search for lower electronic states, 2 runs (153 to 173 atoms): 1,761 to 2,051 s each on 16 vCPUs (AMD EPYC)."]}